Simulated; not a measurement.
{"formula": "AcZnPa2N5", "space_group": "I4/mcm", "property": "orbital make-up of the electronic states", "method": {"name": "r²SCAN, with Löwdin's projections of the states", "program": "our DFT code", "known_error": "In our tests on 61 crystals, our DFT code and VASP agreed within 0.05 eV on a centre and 1 point on a share nine times in ten, but another choice of orbitals often changes a share by 10 to 60% of itself, and typically moves a centre by 0.1 eV, or by 0.3 for an early metal's d and 0.7 for a metal's p."}, "notes": ["Our DFT code projects the states on free atoms' orbitals, made orthogonal by Löwdin's method, and our own script averages over energy, so counts and shares are approximate.", "A shell's centre is the mean energy of the middle 80% of its filled states, over all its element's atoms, and its marks are the means around their 10% and 90% points. Its count includes its share of the bonds, so a formally empty shell has one too.", "What a shell has below the lowest energy that is counted, as in the 2s bands of N, O and F, is left out, so its count can be short.", "In our tests against measurement (in arXiv:1505.05245 and arXiv:2007.11150), r²SCAN put the d states of Zn and Cd 1.6 to 3.2 eV too high.", "Energies are from the valence-band top, and states are counted down to −12 eV, or −17 for Zn 3d. A shell may have gaps between its marks, so its centre is a mean and needn't be a level. Weight in a distant band can pull a mark far out, and the centre too.", "In reality the 5f states of Pa are much changed by spin–orbit coupling and by correlation, which are left out, so their figures are only a rough guide.", "The shares of the highest filled and the lowest empty state are means over any states that are degenerate with them. Those within 0.3 eV can differ, since a flatter band nearby can outweigh that state.", "The rest of the states lies in shells that aren't named, such as most elements' outer s, or in no orbital, as between the atoms. Most metals' empty p shells aren't projected on, so their neighbours' counts and shares take in part of that weight.", "The d shells of Ac and Pa are wide enough to take in part of the neighbours' states, so their weight in the filled states can be too high.", "The f shell of Ac is empty in the free atom, so its count is mixed in from other states, and its weight in the filled states depends much on the projection.", "The remaining notes are on the crystal's structure and ground state.", "Few compounds of Pa have been made, so a missing competing phase is likelier than usual."], "structure": {"cell": {"a": 6.65, "c": 11.49}, "sites": [["Zn", "4b", 0, 0.5, 0.25], ["Ac", "4a", 0, 0, 0.25], ["Pa", "8h", 0.1772, 0.6772, 0], ["N", "4c", 0, 0, 0], ["N", "16l", 0.154, 0.654, 0.3715]], "relaxed_in": "r²SCAN", "starting_structure": "a calculated one from the Alexandria database"}, "values": {"filled_shells": {"Zn 3d": {"electrons_per_atom": 9.9, "centre_eV": -6.48, "lower_mark_eV": -6.6, "upper_mark_eV": -5.2}, "Ac 6d": {"electrons_per_atom": 1.3, "centre_eV": -2.76, "lower_mark_eV": -5.0, "upper_mark_eV": -1.0}, "Ac 5f": {"electrons_per_atom": 0.4, "centre_eV": -2.31, "lower_mark_eV": -5.3, "upper_mark_eV": -0.6}, "Pa 6d": {"electrons_per_atom": 1.8, "centre_eV": -3.26, "lower_mark_eV": -5.3, "upper_mark_eV": -1.5}, "Pa 5f": {"electrons_per_atom": 1.5, "centre_eV": -1.87, "lower_mark_eV": -3.8, "upper_mark_eV": -0.7}, "N 2p": {"electrons_per_atom": 3.9, "centre_eV": -2.36, "lower_mark_eV": -4.5, "upper_mark_eV": -0.8}}, "shares_within_0.3_eV_of_the_valence_band_top_percent": {"N 2p": 70, "Pa 5f": 18, "Zn 3d": 3, "Ac 5f": 2, "Pa 6d": 1, "Ac 6d": 1, "the rest": 5}, "shares_within_0.3_eV_of_the_conduction_band_bottom_percent": {"Pa 5f": 66, "Pa 6d": 26, "N 2p": 3, "Ac 6d": 2, "Ac 5f": 1, "the rest": 2}, "shares_of_the_highest_filled_state_percent": {"N 2p": 71, "Pa 5f": 19, "Zn 3d": 4, "Ac 5f": 1, "the rest": 5}, "shares_of_the_lowest_empty_state_percent": {"Pa 5f": 56, "Pa 6d": 37, "Ac 6d": 3, "Ac 5f": 1, "the rest": 2}}, "ground_state": {"method": "r²SCAN", "program": "our DFT code", "energy_above_hull_meV_per_atom": 0, "magnetic_order": "none"}, "notes_on_the_results": {"notes": ["The remaining notes are on the crystal's structure and ground state.", "At its size, the gap in r²SCAN is typically 20 to 40% too narrow, by our tests, and can be under half the real one."]}, "run_times": {"this_property": ["Our DFT code, r²SCAN single point with density of states (18 atoms, 5×5×5 k-mesh, 10×10×10 k-mesh for the density of states): 48 s on 16 vCPUs (Intel Xeon)."]}}